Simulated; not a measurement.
{"formula": "LaLuO3", "space_group": "Pnma", "property": "point defect", "of": {"defect": "Cl on O's site", "site": ["O", "4c", 0.4498, 0.25, 0.62]}, "method": {"name": "r²SCAN supercell at one k-point, searched from several starting structures in PBEsol, corrected for its size, and set against HSE06's band edges", "program": "VASP 6.6.1, with our DFT code for the band edges and the permittivity, and pydefect 0.10.1 for the correction", "known_error": "Twenty donors' levels were 0.15 eV from measured ones on average, but the seven deeper than 0.1 eV were 0.4 off and the worst 1.4; formation energies were 0.5 eV off for Schottky and Frenkel pairs, nearly all in halides, and a like calculation of neutral oxygen vacancies was 0.8 eV off."}, "notes": ["Charges from +1 to −1 were calculated, in a supercell of 80 atoms whose images lie 11.6 Å apart. There, at one mean-value k-point, away from Γ, VASP relaxed twelve defect structures with PBEsol, and then, with r²SCAN, the best at each charge that the defect held. A relaxation stops, often at its first step in the second functional, once it is predicted to gain under 4 meV more in the first or 8 meV in the second, and that gain is counted. One that runs out of steps may have up to 50 meV left. The size correction (after Kumagai and Oba) uses a static permittivity of 27 to 39 by axis. Of two sites it is on the one that is lowest at a charge of +1, by 0.08 eV in PBEsol. Its other charges were started only there, and on another site its levels may differ.", "The remaining notes are on the crystal's structure and ground state.", "The gap in r²SCAN is typically 20 to 30% too narrow, by our tests."], "caution": "Some of these results are doubtful; see the notes after them.", "values": {"host_band_gap_eV": 6.36, "stable_charges": [1, -1], "transition_levels": [{"charges": "+1/-1", "above_valence_band_eV": 5.64, "below_conduction_band_eV": 0.73}], "formation_energy_with_fermi_level_at_valence_band_top_eV": {"+1": -2.06, "0": 4.22, "-1": 9.22}, "formation_energy_with_fermi_level_in_mid_gap_eV": 1.12, "growth_for_these_energies": {"favours_the_defect": "most", "chemical_potentials_from_elements_at_0_K_eV": {"Cl": -4.35, "O": -6.18}, "in_equilibrium_with": ["elemental La", "solid Lu₂O₃ from the Materials Project", "solid LaOCl from the Materials Project"]}}, "structure": {"cell": {"a": 6.009, "b": 8.373, "c": 5.818}, "sites": [["La", "4c", 0.0491, 0.25, 0.4856], ["Lu", "4a", 0, 0, 0], ["O", "4c", 0.4498, 0.25, 0.62], ["O", "8d", 0.1963, 0.5637, 0.6947]], "relaxed_in": "r²SCAN", "starting_structure": "a calculated one from the Materials Project"}, "ground_state": {"method": "r²SCAN", "program": "our DFT code", "energy_above_hull_meV_per_atom": 0, "magnetic_order": "none"}, "notes_on_the_results": {"notes": ["Aligned by the mean electrostatic potential, HSE06's valence-band top lies 0.96 eV below r²SCAN's, and its conduction-band bottom 0.70 eV above r²SCAN's, whose gap is 4.70 eV with the supercell's settings. Unless it is said below, a deep level stays put while those edges move, so its depth changes by that edge's shift.", "The level (+1/−1) takes more than one electron at once (negative U), and there the charge 0 lies 0.64 eV higher.", "At a charge of +1, it has 2 Lu at 2.54 Å and 2 La at 2.71 to 2.89 Å, where O had 2 Lu at 2.23 Å and 2 La at 2.37 to 2.53 Å. At a charge of −1, it has 2 Lu at 2.53 Å, 3 La at 2.71 to 3.06 Å and 3 O at 2.95 to 3.03 Å, where O had 2 Lu at 2.23 Å and 2 La at 2.37 to 2.53 Å, and lies 0.5 Å off the site.", "Much of the conduction-band bottom lies on La, whose 4f levels r²SCAN misplaces, so the defect's levels are less sure than usual. Not every starting structure settled in the search for a distortion that traps an electron at a charge of +1, so a lower state at a charge of 0 may have been missed. At a charge of −1 the extra electrons spread widely from each of the search's usual starting structures that settled in PBEsol, whose conduction band lies too low. So four distorted starting structures were relaxed again at a k-point where that band lies 0.09 eV higher. The lowest structure that kept those electrons localised was relaxed in r²SCAN at the usual k-point, and kept them there too.", "Cl₂ and O₂ are taken as no richer than at 1000 K and 1 bar, and all else is at 0 K. With the Fermi level less than 2.06 eV above the valence-band top its energy is below zero, so it would form until it had pushed the Fermi level back.", "Only the nearest neighbours are listed, so longer bonds may be left out. HSE06 often makes so wide a gap too narrow, by a few tenths of an eV or, in the widest, by over 2 eV, so levels may lie further from one edge or both than is given, and one just inside the true gap may be missed. The edges' error also passes into the formation energies of charged states, and of those with a shallow or localised carrier."]}, "run_times": {"this_property": ["Our DFT code, r²SCAN single point (20 atoms, 36 k-points): 9 s on 4 vCPUs (Intel Xeon 6975P-C).", "Our DFT code, HSE06 single point with band energies (20 atoms, 24 k-points, bands at 1 k-point): 79 s on 16 vCPUs (AMD EPYC).", "Our DFT code, r²SCAN single point with band energies (20 atoms, 64 k-points, bands at 4 k-points): 56 s on 4 vCPUs (Intel Xeon).", "Our DFT code, r²SCAN DFPT Γ-point phonons, permittivity and Born charges with their ground state (20 atoms, 36 k-points, further k-points of its own for the field's response): 2.8 min on 4 vCPUs (Intel Xeon 6975P-C).", "pydefect, finite-size charge corrections, 17 runs: 2 to 6 s each on 4 vCPUs, summing to 50 s.", "Its runs, timed or not, include those on the perfect crystal, and any on an element, but not those behind its hull of competing phases."]}}